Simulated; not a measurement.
{"formula": "Li2PaCoH8", "space_group": "P2/m", "property": "band gap", "method": {"name": "HSE06, without phonons or spin–orbit coupling", "program": "dft", "known_error": "In our tests HSE06 and r²SCAN disagreed on which magnets are half-metals, as on Co₂MnSi and Co₂FeSi, and we have no test of one spin's gap against measurement."}, "notes": ["HSE06 exaggerates a metal's splitting of the spins, and can make a half-metal of one that really has no such gap, or no moments.", "The remaining notes are on the crystal's structure and ground state.", "Few compounds of Pa have been made, so a missing competing phase is likelier than usual.", "A partly filled 5f shell has several states in r²SCAN, and a calculation can end in one that is up to 0.1 eV per atom above the lowest, with another gap and another ranking of the magnetic orders. In our tests, r²SCAN's volumes for metals with moments on uranium, plutonium or americium ran from 6% too small to 15% too large.", "The ground state's moments on protactinium are the spins alone, without the orbital moments that spin–orbit coupling brings. The real moments on protactinium, and their order, may be quite different, and in many such metals they vanish.", "DFT can miss strong correlation in the 5f bands of protactinium, so the real states at the Fermi level may be quite different.", "r²SCAN can give a metal moments that are too large, or that the real one lacks, and can choose the wrong order."], "caution": "Some of these results are doubtful; see the notes after them.", "values": {"band_gap_eV": 0.0, "gap_of_one_spin_eV": 3.53}, "structure": {"cell": {"a": 4.413, "b": 4.289, "c": 5.225, "beta": 104.34}, "sites": [["Li", "2m", 0.434, 0, 0.72], ["Pa", "1b", 0, 0.5, 0], ["Co", "1h", 0.5, 0.5, 0.5], ["H", "2m", 0.2061, 0, 0.9604], ["H", "2n", 0.4391, 0.5, 0.7916], ["H", "4o", 0.2435, 0.2522, 0.3991]], "relaxed_in": "r²SCAN", "starting_structure": "a calculated one from the Alexandria database"}, "ground_state": {"method": "r²SCAN", "program": "dft", "energy_above_hull_meV_per_atom": 64, "band_gap_eV": 0.0, "band_gap_with_spin_orbit_eV": 0.0, "magnetic_order": "ferromagnetic", "kind_of_order_is_decided_in_this_method": false}, "notes_on_the_results": {"notes": ["It is a half-metal in HSE06: the minority spin has a gap of 3.53 eV, with the Fermi level about 2.8 eV above the gap's lower edge.", "HSE06's state is the lower of two that were found with the d or f orbitals filled differently, by 8 meV per atom.", "In r²SCAN it isn't a half-metal.", "The remaining notes are on the crystal's structure and ground state.", "The magnetic order is undecided, since the lowest states are too close to rank with confidence.", "Spin–orbit coupling takes the ground state's density of states at the Fermi level from 0.18 to 0.24 per eV per atom."]}, "run_times": {"this_property": ["HSE06 single point with band energies, 2 runs (12 atoms, 160 k-points, bands at 12 k-points, spin-polarised): 10 to 23 min each on 16 vCPUs.", "PBEsol+U single point, 3 runs (12 atoms, 24 k-points, spin-polarised): 10 to 18 s each on 4 vCPUs (Intel Xeon), summing to 39 s.", "PBEsol+U search for the lowest filling of the orbitals (12 atoms, 24 k-points, spin-polarised, light settings): 1.7 min on 4 vCPUs (Intel Xeon).", "Together these used 8.9 vCPU-hours."]}}